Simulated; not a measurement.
{"material": "amorphous Si₅₀B₃₁Ti₁₉ oxide", "nominal_atomic_percent": {"B": 10.9, "O": 64.85, "Si": 17.57, "Ti": 6.68}, "how_its_cells_were_made": "The learned potential PET-MAD-S 1.6 cooled 6 melts of about 99 atoms (starting temperature 4300 to 4500 K) at 120 K/ps, with its pressure corrected to DFT's, to 45% of their starting temperature, and then to 300 K in a few ps. VASP, in r²SCAN+rVV10 without spin, then relaxed each glass's atoms and volume at 0 K. Springs kept the hot anions from pairing. So fast a quench leaves more disorder than a real glass has, and the composition may really crystallise or unmix.", "cells": 6, "density": {"method": "The volume that VASP's r²SCAN+rVV10 gave after the learned potential's quench.", "known_error": "It was 4% from the measured density (root mean square) in 45 oxide glasses and dense films.", "g_per_cm3": 2.37}, "thermal_conductivity": {"method": "Calculated by the harmonic theory of Allen and Feldman, in r²SCAN+rVV10 without spin, by our plane-wave PAW DFT code. That relaxed each cell's atoms again at its volume, to 0.003 eV/Å, and found its force constants by perturbation theory, at 500 eV and Γ. They were interpolated to 4×4×4 wavevectors, with the long-ranged forces of the Born charges. A mode's diffusivity sums its couplings to the others by the heat flux, and we gave that sum's delta function a Gaussian's standard deviation of 1.5 to 1.6 meV, which is four spacings of the lower half of the modes. The modes have Bose–Einstein statistics, and the structure is frozen at every temperature. Anharmonicity, the long free paths of sound waves, any electrons' heat and a film's interfaces are left out.", "known_error": "It usually reads low, and it failed its check on films. For about 55 bulk oxide glasses at room temperature, it gave a median 0.8 of the measured value, and 0.65 to 1.1 for eight in ten. About a quarter of those were measured as diffusivities, which we multiplied by our own heat capacities. For 19 oxide and nitride films the median was 0.8 too, but that range was 0.5 to 1.6, and it predicted the changes between one laboratory's films no better than assuming none. In–Zn and In–Ga–Zn oxides read 0.45 to 0.75, and no oxide of Hf or Zr could be checked. Other temperatures are nearly unchecked, and the cold values can be much lower still, as Si₃N₄'s was at 100 K.", "numerical_tests": "In tests on three to fourteen oxide cells each, other k-points, a higher cutoff or HSE06 moved the value at 300 K by under 2%. Twice the atoms moved Al₂O₃'s by 2%, and SiO₂'s by −1 ± 8%. VASP's force constants, with our own sum, agreed within 3% in two cells.", "cautions": ["Some of these results are doubtful; see the notes after them."], "at_300_k_w_per_m_k": 0.734, "its_standard_error_over_the_cells": 0.02, "by_cell_at_300_k_w_per_m_k": {"1": 0.674, "2": 0.76, "3": 0.82, "4": 0.701, "5": 0.686, "6": 0.762}, "thermal_diffusivity_at_300_k_mm2_per_s": 0.415, "by_temperature_w_per_m_k": {"100 K": 0.387, "150 K": 0.519, "200 K": 0.612, "250 K": 0.681, "300 K": 0.734, "400 K": 0.809, "500 K": 0.859, "600 K": 0.893}, "notes_on_the_results": {"cautions": ["In cells 4 and 6, some interpolated modes away from Γ are imaginary, and are left out."]}}, "minimum_thermal_conductivity": {"method": "Cahill and Pohl's formula, for comparison, with the speeds of sound from Voigt's averages of VASP's r²SCAN+rVV10 elastic constants. For those a learned potential proposed how the ions follow a strain.", "known_error": "For about 75 oxides and nitrides, the value at 300 K was a median 1.0 times the measured one, and 0.7 to 1.6 for eight in ten. Such cells' Young's moduli average about a fifth under the measured ones, so the speeds are probably a tenth low.", "longitudinal_and_transverse_speeds_km_per_s": [4.9, 2.89], "at_300_k_w_per_m_k": 0.93, "at_high_temperature_w_per_m_k": 1.0}, "thermodynamics": {"method": "Our harmonic sums over the same r²SCAN+rVV10 modes of our DFT code, at constant volume.", "known_error": "They weren't checked against measurements. They leave out anharmonicity, expansion, the glass transition and the configurational entropy.", "heat_capacity_j_per_g_k": {"100 K": 0.282, "150 K": 0.428, "200 K": 0.553, "250 K": 0.658, "300 K": 0.747, "400 K": 0.885, "500 K": 0.98, "600 K": 1.05}, "vibrational_entropy_at_300_k_j_per_k_and_mole_of_atoms": 14.8, "zero_point_energy_mev_per_atom": 106.0}, "vibrations": {"method": "Our sums over the same harmonic r²SCAN+rVV10 modes and Allen–Feldman diffusivities of our DFT code, with the cells pooled. A participation ratio is 1 where all atoms share a mode's energy equally.", "known_error": "They weren't checked against measurements. In four cells of various glasses, VASP's wavenumbers agreed within about 5 cm⁻¹ (root mean square). So small a cell describes the lowest band poorly, and overstates a localised mode's participation ratio.", "columns": ["per cent of the modes", "their mean diffusivity in mm²/s", "per cent of the conductivity at 300 K", "their mean participation ratio at Γ", "per cent of the infrared intensity at Γ, by the Born charges of every cell"], "by_wavenumber_per_cm": {"0 to 100": [7.4, 0.754, 22.5, 0.45, 0.1], "100 to 200": [12.0, 0.582, 27.2, 0.45, 0.3], "200 to 300": [11.6, 0.451, 18.9, 0.42, 1.1], "300 to 400": [11.6, 0.333, 12.6, 0.42, 4.1], "400 to 500": [9.6, 0.265, 7.3, 0.39, 6.2], "500 to 600": [5.9, 0.24, 3.3, 0.35, 4.3], "600 to 700": [8.3, 0.211, 3.4, 0.27, 6.3], "700 to 800": [6.0, 0.187, 1.7, 0.26, 5.4], "800 to 900": [5.0, 0.114, 0.7, 0.16, 7.4], "900 to 1000": [5.1, 0.169, 0.8, 0.17, 16.4], "1000 to 1100": [5.3, 0.197, 0.7, 0.15, 13.0], "1100 to 1200": [4.8, 0.167, 0.4, 0.12, 10.0], "1200 to 1300": [1.9, 0.195, 0.1, 0.08, 7.9], "1300 to 1400": [3.2, 0.276, 0.2, 0.1, 11.0], "1400 to 1500": [2.0, 0.19, 0.1, 0.07, 5.8], "1500 to 1600": [0.3, 0.062, 0.0, 0.04, 0.8]}}, "dielectric_response": {"method": "Perturbation theory in r²SCAN+rVV10 by our DFT code, on a shifted 2×2×2 mesh, with the ions' part from the harmonic modes at Γ. One soft mode can dominate that part in a cell, so these are medians over every cell.", "known_error": "These weren't themselves checked against measurements. In 356 oxide cells both constants were a median 2% above those of a method in VASP, whose static constant erred by about 25% against measured oxides. That one was 1.6 to 1.8 times too high for five of nine films with much La or Zr, and only 0.4 to 0.6 of the four highest measured constants, those of Nb₂O₅, SrTa₂O₆, LaLuO₃ and a bismuth borate.", "electronic_dielectric_constant": 2.53, "static_dielectric_constant": 5.05, "mean_born_charges_e": {"B": 2.44, "O": -1.74, "Si": 3.43, "Ti": 3.9}}, "run_times": ["r²SCAN+rVV10 relaxation, perturbation theory with a field and Allen–Feldman sums in our DFT code, 6 runs (97 to 102 atoms): 411 to 486 s each on 16 vCPUs (AMD EPYC)."]}